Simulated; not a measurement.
{"formula": "BaTe3", "space_group": "P-42_1m", "property": "point defect", "of": {"defect": "F on Te's site", "site": ["Te", "4e", 0.2001, 0.7001, 0.4961]}, "method": {"name": "HSE06 supercell at one k-point, with the atoms held where r²SCAN+rVV10 left them after a search in PBEsol, and corrected for its size", "program": "VASP 6.6.1, with our DFT code for the band gap and the permittivities, and pydefect 0.10.1 for the correction", "known_error": "Twenty donors' levels were 0.13 eV from measured ones on average, but the eight deeper than 0.1 eV were 0.3 off and the worst 1.2; it binds localised holes less deeply than our study in r²SCAN, by up to 2 eV in the widest gaps."}, "notes": ["Charges from +1 to −1 were calculated, in a supercell of 48 atoms whose images lie 11.3 Å apart. There, at one mean-value k-point, away from Γ, VASP relaxed 13 defect structures with PBEsol, and then, with r²SCAN+rVV10, the best at each charge that the defect held. A relaxation stops, often at its first step in the second functional, once it is predicted to gain under 4 meV more in the first or 8 meV in the second, and that gain is counted. One that runs out of steps may have up to 50 meV left. The size correction (after Kumagai and Oba) uses a static permittivity of 20 to 25 by axis. Of two sites it is on the one that is lowest at a charge of +1, by 1.58 eV in PBEsol. Its other charges were started only there, and on another site its levels may differ.", "Only the nearest neighbours are listed, so longer bonds may be left out.", "The remaining notes are on the crystal's structure and ground state.", "Without spin–orbit coupling, a narrow gap in r²SCAN+rVV10 of a compound of Sb, Te, Hg or Tl can be too wide as well as too narrow."], "caution": "Some of these results are doubtful; see the notes after them.", "structure": {"cell": {"a": 7.967, "c": 4.415}, "sites": [["Ba", "2a", 0, 0, 0], ["Te", "2c", 0, 0.5, 0.1175], ["Te", "4e", 0.2001, 0.7001, 0.4961]], "relaxed_in": "r²SCAN+rVV10", "starting_structure": "a calculated one from the Materials Project"}, "values": {"host_band_gap_eV": 1.5, "stable_charges": [1, 0, -1], "transition_levels": [{"charges": "+1/0", "above_valence_band_eV": 0.51, "below_conduction_band_eV": 0.98}, {"charges": "0/-1", "above_valence_band_eV": 0.59, "below_conduction_band_eV": 0.91}]}, "ground_state": {"method": "r²SCAN+rVV10", "program": "our DFT code", "energy_above_hull_meV_per_atom": 0, "magnetic_order": "none"}, "notes_on_the_results": {"notes": ["VASP then ran HSE06 on four of the defect's structures and on the perfect cell, with the atoms held. Those are the states that were stable in r²SCAN or might become so, and the hybrid hasn't tested any other charge. The valence-band top is the perfect cell's highest level, moved by r²SCAN's step from its k-point to the true top, and the gap of 1.5 eV is HSE06's by our DFT code. These values leave out spin–orbit coupling, which narrows the ground state's gap by 0.10 eV.", "As the Fermi level rises through the gap, the defect's charge goes from +1 to 0, then −1. (+1/0) lies 0.51 eV above the valence-band top and 0.98 eV below the conduction-band bottom. (0/−1) lies 0.59 eV above the valence-band top and 0.91 eV below the conduction-band bottom.", "Counting from the valence-band top, the study from r²SCAN+rVV10's energies, in the same gap, has (+1/0) at 0.52 eV; (0/−1) at 0.55 eV. That study's energy at a charge of 0 isn't plain r²SCAN's, whose self-interaction tends to spread a carrier. The trapped hole's energy is taken from its orbital, as calculated in the same structure without that carrier.", "At a charge of +1, it has 2 Ba at 2.57 Å and 1 Te at 2.83 Å, where Te had 1 Te at 2.81 Å (of which 1 Te is now 4.15 Å away), and lies 1.3 Å off the site. At a charge of 0, with one unpaired electron and 75% of the atoms' spin on two Te, it has 2 Ba at 2.47 Å, where Te had 1 Te at 2.81 Å (of which 1 Te is now 3.46 Å away), and lies 1.2 Å off the site. At a charge of −1, it has 2 Ba at 2.44 Å, where Te had 1 Te at 2.81 Å (of which 1 Te is now 3.43 Å away), and lies 1.4 Å off the site.", "With self-interaction taken out, the study in r²SCAN traps a hole 0.55 eV from the valence-band top, at a charge of 0. Methods can differ by half an eV or more on such a carrier, even on one structure.", "The charge 0 is stable by only 0.04 eV, which is within this method's error, so it may not be stable at all."]}, "run_times": {"this_property": ["Our DFT code, r²SCAN single point, 2 runs (8 atoms): 7 s (45 k-points) and 15 s (160 k-points) on 4 vCPUs (AMD EPYC).", "Our DFT code, r²SCAN single point with band energies, 5 runs (8 atoms): from 9 s (45 k-points, bands at 13 k-points) to 17 s (45 k-points, bands at 41 k-points) on 4 vCPUs, summing to 69 s.", "Our DFT code, HSE06 single point with band energies (8 atoms, 54 k-points, bands at 6 k-points): 2.2 min on 16 vCPUs (AMD EPYC).", "Our DFT code, r²SCAN DFPT Γ-point phonons, permittivity and Born charges with their ground state (8 atoms, 80 k-points, further k-points of its own for the field's response): 3.0 min on 4 vCPUs (Intel Xeon 6975P-C).", "pydefect, finite-size charge corrections, 26 runs: 2 to 4 s each on 4 vCPUs (AMD EPYC), summing to 80 s.", "Its runs, timed or not, include those on the perfect crystal, and the semilocal search for the defect's structures."]}}